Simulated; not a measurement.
{"formula": "HfPd6Sb", "space_group": "P4/mmm", "property": "relaxed structure and formation energy", "method": {"name": "r²SCAN", "program": "dft", "known_error": "On alloys and other crystals with few anions or none in our tests, it missed measured formation enthalpies by 0.05 eV per atom and volumes by 1.5% on average. Its competing phases and elements may have used any of our builds. Put on one zero, their energies agreed within 0.13 meV per atom in nine of ten, but about one magnetic run in fifty ended in another state."}, "notes": ["A learned potential took the relaxation's first steps, and DFT finished it. No distortion of lower symmetry was looked for, except any that an order of spins or orbitals brings, so the crystal may be unstable against one.", "The values with spin–orbit coupling rest on a further run, with no atom moved. All the others leave it out.", "The hull is built from a list of measured and predicted phases of these elements, in the same method. Most of those were relaxed by a learned potential and then loosely by DFT, which in a few left the potential's cell as it was.", "In our tests the cohesive energies of 22 transition metals missed by 0.4 eV per atom on average, and a compound carries its elements' errors in proportion.", "The states at the Fermi level are averaged over about 0.1 eV.", "A label such as Pd1 counts that element's sites, in the structure's order.", "The formation energy is relative to hcp Hf, fcc Pd (ferromagnetic in r²SCAN, unlike the real metal; the moments lower that metal by about 10 meV per Pd atom) and rhombohedral Sb.", "Our list of phases has no other structure of this formula, so none was compared."], "values": {"formation_energy_eV_per_atom": -0.609, "energy_above_hull_meV_per_atom": 45, "cohesive_energy_eV_per_atom": 4.8, "band_gap_eV": 0.0, "states_at_fermi_level_per_eV_per_atom": 0.47, "unenhanced_sommerfeld_coefficient_mJ_per_K2_per_mol_of_atoms": 1.11, "density_g_per_cm3": 12.16, "volume_Å3_per_atom": 16.02, "magnetic_order": "none", "formation_energy_with_spin_orbit_eV_per_atom": -0.606, "band_gap_with_spin_orbit_eV": 0.0, "states_at_fermi_level_with_spin_orbit_per_eV_per_atom": 0.47, "dimensions_of_bonding": 3, "is_polar": false, "nearest_neighbours_Å": {"Pd–Pd": 2.78, "Hf–Pd": 2.79, "Pd–Sb": 2.84}, "neighbours": {"Hf": "12 Pd (8 at 2.79 and 4 at 2.84 Å) [cuboctahedron]", "Pd1": "8 Pd at 2.83 Å, 2 Hf at 2.84 Å and 2 Sb at 2.84 Å [cuboctahedron]", "Pd2": "8 Pd (2 at 2.78, 4 at 2.83 and 2 at 2.90 Å), 2 Hf at 2.79 Å and 2 Sb at 2.86 Å [cuboctahedron]", "Sb": "12 Pd (4 at 2.84 and 8 at 2.86 Å) [cuboctahedron]"}, "shortest_distances_of_other_pairs_Å": {"Hf–Hf": 3.98, "Sb–Sb": 3.98}, "lowest_mixture_of_other_formulas": [{"formula": "Pd20Sb7", "space_group": "R-3", "share_of_atoms": 0.482, "formation_energy_eV_per_atom": -0.439, "structure_is_from": "the Materials Project"}, {"formula": "HfPd3", "space_group": "P6_3/mmc", "share_of_atoms": 0.464, "formation_energy_eV_per_atom": -0.881, "structure_is_from": "the Materials Project"}, {"formula": "HfPd5", "space_group": "Cmmm", "share_of_atoms": 0.054, "formation_energy_eV_per_atom": -0.64, "structure_is_from": "the Materials Project"}], "energy_above_that_mixture_meV_per_atom": 45}, "structure": {"cell": {"a": 5.676, "c": 3.979}, "sites": [["Hf", "1a", 0, 0, 0], ["Pd", "2f", 0, 0.5, 0], ["Pd", "4k", 0.2445, 0.2445, 0.5], ["Sb", "1c", 0.5, 0.5, 0]], "relaxed_in": "r²SCAN", "before_relaxation": {"source": "a calculated one from the Alexandria database", "space_group": "P4/mmm", "cell": {"a": 5.738, "c": 3.991}, "sites": [["Hf", "1a", 0, 0, 0], ["Pd", "2f", 0, 0.5, 0], ["Pd", "4k", 0.2443, 0.2443, 0.5], ["Sb", "1c", 0.5, 0.5, 0]]}}, "notes_on_the_results": {"notes": ["No lower state came from starting with parallel spins."]}, "run_times": {"relaxation_and_ground_state": ["The learned potential PET-MAD, first guess at the structure, which DFT may not use (8 atoms): 9 s on 4 vCPUs (AMD EPYC).", "r²SCAN single point, 5 runs (8 atoms): from 10 s (72 k-points, spin-polarised) to 17 s (648 k-points) on 4 vCPUs (AMD EPYC), summing to 64 s.", "r²SCAN relaxation (8 atoms, 300 k-points, 6 steps): 19 s on 4 vCPUs (AMD EPYC).", "r²SCAN single point with band energies (8 atoms, 350 k-points, bands at 165 k-points): 23 s on 4 vCPUs (AMD EPYC).", "r²SCAN single point with density of states (8 atoms, 200 k-points, 1,600-point k-mesh for the density of states): 13 s on 4 vCPUs (AMD EPYC).", "r²SCAN+SOC single point with density of states (8 atoms, 200 k-points, 1,600-point k-mesh for the density of states): 25 s on 16 vCPUs (AMD EPYC).", "Together these used 15 vCPU-minutes."]}}